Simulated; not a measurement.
{"step": "H2* → 2 H*", "covered_by": "dmbd*, 3 in the cell, or 1.9 a nm²", "abbreviations": {"dmbd": "2,3-dimethylbutadiene, C6H10"}, "face": "Ru(0001)", "about": "Part of a network of reactions for the thermal atomic layer deposition of Ru on itself. The slab was cut from the crystal at rev-vdW-DF2's lattice (a = 2.711, c = 4.276 Å), and is 6.4 Å thick, with its lowest 50% of atoms held. In rev-vdW-DF2's tests of this slab with Cl, CO and an adatom, a finer k-mesh than the energies' moved an energy of adsorption by up to 0.01 eV (0.5%), a wider cell (where the site was the same) by 0.01 eV (0.6%), and more held layers by 0.07 eV (3.3%), where the percentages are of those energies' mean size.", "method": "Plane-wave PAW DFT in our DFT code. rev-vdW-DF2 made the structures and vibrations, from starts that learned potentials proposed, and r²SCAN+rVV10, optB88-vdW and RPBE are single points on those structures. optB88-vdW is close kin to rev-vdW-DF2, so their agreement shows little. RPBE has no dispersion, so it binds large fragments too weakly, to the slab and to each other. A star marks what is adsorbed. Energies are electronic, with no zero-point energy unless they say so. PET-MAD ran with D3 dispersion. The slab is Ru100, with its lowest 50 atoms held, in a cell of 1.59 nm² by 25 Å, with a dipole correction. Its k-mesh is 2×2 shifted for structures and 3×3 shifted for energies, which are extrapolated from a Gaussian smearing of 0.2 eV. Each energy had a search for lower electronic states. rev-vdW-DF2's also tested for a magnet, and the other methods have spin only where it found one. In a bond or a structure the slab's atoms are marked (s) and the layer's (l), and z is from the slab's highest atom under the layer alone. Atoms count as bonded within 1.22 times the sum of their covalent radii plus 0.1 Å, and hollows of different stacking aren't told apart. Wavenumbers are with the slab held still, so by the reduced mass the stretch of a bond to one of its atoms is too low, by up to about half where that atom is much the lighter. The layer is held still too, so the stretch of a heavy atom's bond to one of its light atoms can be several times too low. The layer's copies are spectators, and whatever the equation names is added to them. Every structure has that same count, which stay whole on the slab but are arranged anew, and its energy is taken against the layer alone, as its own search arranged it, which needn't be the lowest way. What is added can squeeze the spectators into the rest of a small cell, which can cost more than on a wide face at this coverage. Only a metal atom that is added, bare or in a complex, may bond to spectators, and not if one of its ligands is their like. Any other bond to one counts as another species, and so as another step. Whether such a layer would form, or last at a process's temperature, isn't tested here. Each reactant and product is at its lowest found, in a cell of its own with the whole layer. But H2* was sought by landing the free molecule, so a lower form may lie behind a barrier. A path may pass through such a form, and the values still count from the given one.", "the_layer_alone_in_rev-vdW-DF2": {"copies_by_their_bonds": {"C to 1 Ru (×2); C to 3 Ru": 1, "C to 1 Ru (×3); C to 3 Ru; H to 1 Ru": 1, "C to 1 Ru (×2); C to 2 Ru; C to 3 Ru; H to 1 Ru (×2)": 1}}, "search": "The learned potential PET-MAD began 18 scans and 40 guesses with the bonds half made, tried tops in 64 further arrangements of the spectators, and refined the lowest. DFT tried 3 of its lowest paths, and a lower one may exist. Moves between sites, of the spectators too, are taken to be faster than the step.", "known_errors": ["Against 15 barriers of small molecules on Ru, Rh, Ir and NiAl, derived from measurements (three are those of functionals that match molecular beams, one of them RPBE), the mean absolute error was 0.41 eV (46% of the mean size) in rev-vdW-DF2, 0.50 (55%) in r²SCAN+rVV10, 0.35 (39%) in optB88-vdW and 0.16 (18%) in RPBE. On average rev-vdW-DF2 put the 7 from the gas 0.56 eV (77%) too low, the 5 splittings on the surface 0.29 eV (31%) too low and the 3 recombinations 0.28 eV (22%) too high. In rev-vdW-DF2, 29 differences between them of over 0.2 eV (0.87 on average) were 58% off, and 86% had the right sign. So rev-vdW-DF2 missed our pass mark (0.2 eV and 25%, with differences under 50% off and 85% right in sign). RPBE met it. Trends between faces are barely tested. No measured case had a halogen, a precursor or a large ligand, or was on Mo or a silicide.", "That check is of clean faces. Among spectators only two values were checked, water's binding among O on Ru and CO's barrier to burning among O on Rh (with 0.44 of a layer, against the measured 0.5), and the mean absolute error was 0.18 eV (20% of the mean size) in rev-vdW-DF2, 0.33 (37%) in r²SCAN+rVV10, 0.18 (21%) in optB88-vdW and 0.27 (30%) in RPBE. These are too few for a pass.", "A lower arrangement may exist. A fragment that is no step's reactant has seldom had such a start.", "Of 161 random states and tops on covered faces, a search twice as long from another seed found one lower by over 0.1 eV for 29 (18%), by 1.12 eV at most, and only a higher one for 25. It found one for 1 of the 2 that had none.", "In 14 random cases with no spin in the narrower cells, VASP's r²SCAN+rVV10 gave the saddles' heights over their two ends within 0.008 eV of this program's on average (1.0% of their mean size), and 0.04 eV at worst."], "outcome": "The top is a saddle that was converged on DFT's forces, with a negative curvature along its mode. DFT relaxations from its two sides gave the structures before and after it. Those could stop at 0.05 eV/Å, so either may be a shelf and no true minimum.", "top_above_the_reactants_eV": {"covered": {"rev-vdW-DF2": 0.0, "r²SCAN+rVV10": 0.0, "optB88-vdW": 0.01, "RPBE": 0.01, "range": "0.01 eV, of values near zero (0.01 eV without RPBE)"}, "clean": {"rev-vdW-DF2": 0.04, "r²SCAN+rVV10": 0.02, "optB88-vdW": 0.05, "RPBE": 0.04}}, "top_above_the_free_molecule_eV": {"covered": {"rev-vdW-DF2": -0.47, "r²SCAN+rVV10": -0.63, "optB88-vdW": -0.29, "RPBE": -0.14, "range": "0.49 eV, 128% of their mean size (0.34 eV without RPBE)", "signs": "agree"}, "clean": {"rev-vdW-DF2": -0.49, "r²SCAN+rVV10": -0.67, "optB88-vdW": -0.39, "RPBE": -0.25}}, "top_above_the_products_eV": {"covered": {"rev-vdW-DF2": 0.78, "r²SCAN+rVV10": 0.85, "optB88-vdW": 0.65, "RPBE": 0.71, "range": "0.20 eV, 27% of their mean size (0.20 eV without RPBE)"}, "clean": {"rev-vdW-DF2": 0.75, "r²SCAN+rVV10": 0.79, "optB88-vdW": 0.72, "RPBE": 0.7}}, "reaction_energy_eV": {"covered": {"rev-vdW-DF2": -0.78, "r²SCAN+rVV10": -0.85, "optB88-vdW": -0.64, "RPBE": -0.7, "range": "0.21 eV, 28% of their mean size (0.21 eV without RPBE)", "signs": "agree"}, "clean": {"rev-vdW-DF2": -0.71, "r²SCAN+rVV10": -0.77, "optB88-vdW": -0.67, "RPBE": -0.66}}, "rise_of_the_top_from_the_clean_face_eV": {"rev-vdW-DF2": 0.02, "r²SCAN+rVV10": 0.04, "optB88-vdW": 0.1, "RPBE": 0.11, "range": "0.09 eV, of values near zero (0.08 eV without RPBE)", "signs": "too near zero to tell"}, "entrance": "PET-MAD pressed the molecule through the layer onto the slab and lifted it off in several ways, and DFT relaxed only the highest point of the lowest one or two, with the height of its centre held and springs that keep its bonds from stretching far, which can raise it. A point whose layer then moved by over 0.8 Å is passed over, so the easiest way in may be lower. It lay 5.8 Å from the slab, and at -0.04 eV against the free molecule in rev-vdW-DF2. So no clear barrier over the gas was seen, but the potential may hide one further in. The layer moved by up to 0.4 Å in that relaxation, so a point further in may lie higher.", "rates": {"about": "By transition-state theory, at kT/h over the highest in free energy of the top and the two sides, with no tunnelling, diffusion or count of equivalent paths. Where two fragments meet, a constant is per site, and is to be multiplied by both coverages. The adsorbate's atoms vibrate harmonically on a rigid slab, with imaginary modes and those under 50 cm⁻¹ raised to that, which understates the entropy of what is loosely bound. They leave out the layer's own vibrations and the entropy of its arrangements.", "°C": [200, 300, 400], "forward": "In every method its free energy only falls, so it's at the theory's ceiling of kT/h, about 1e13 per s.", "backward": {"rev-vdW-DF2_zero_point_change_to_the_top_eV": -0.04, "rev-vdW-DF2_prefactor_over_the_top_at_300_°C_per_s": "3.7e+13", "log10_rate_constant_per_s": {"rev-vdW-DF2": [5.1, 6.7, 7.9], "r²SCAN+rVV10": [4.3, 6.1, 7.3], "optB88-vdW": [6.6, 7.9, 8.9], "RPBE": [6.0, 7.4, 8.5], "range": [2.3, 1.8, 1.6], "range_without_RPBE": [2.3, 1.8, 1.6]}}, "from_the_gas": {"about": "Of an ideal gas that is trapped at every collision, and then either leaves or takes this step, on 15 sites a nm². It assumes a free way to where the path begins, which may be a ready hole in the layer, so the real chance may be orders of magnitude lower.", "collisions_per_site_and_s_at_10_Pa": [57000.0, 52000.0, 48000.0], "log10_chance_per_collision_if_the_way_in_is_free": {"rev-vdW-DF2": [0.0, 0.0, 0.0], "r²SCAN+rVV10": [0.0, 0.0, 0.0], "optB88-vdW": [0.0, 0.0, -0.1], "RPBE": [-0.4, -0.5, -0.5], "range": [0.4, 0.5, 0.5], "range_without_RPBE": [0.0, 0.0, 0.1]}}}, "in_rev-vdW-DF2": {"apart": {"H2*": "H to 1 Ru (×2)", "H*": "H to 3 Ru"}, "along_the_path": {"before": {"eV_against_the_top_on_the_structures_mesh": 0.0, "parting_H1–H2_Å": 0.97, "bonded": "H to 1 Ru (×2)"}, "top": {"eV_against_the_top_on_the_structures_mesh": 0.0, "parting_H1–H2_Å": 1.06, "bonded": "H to 1 Ru (×2)"}, "after": {"eV_against_the_top_on_the_structures_mesh": -0.66, "parting_H1–H2_Å": 2.73, "bonded": "H to 3 Ru (×2)"}}, "at_the_top": {"bonds_to_the_slab_Å": {"H1–Ru(s)": [1.68], "H2–Ru(s)": [1.69]}, "bader_charge_e": -0.14, "bader_charges_e": {"H1": -0.07, "H2": -0.06}, "work_function_eV": {"the_layer_alone": 3.64, "with_it": 3.65}, "wavenumbers_cm-1": "473i 224 302 435 1814 1883", "to_the_nearest_spectators_Å": ["H1–H(l) 2.09", "H1–H(l) 2.53", "H2–H(l) 3.17"], "structure_Å": "H1 0.00 0.00 1.58; H2 0.52 0.92 1.47; Ru(s) 0.13 0.33 -0.06; H(l) -1.39 0.00 3.15; H(l) 1.72 -1.85 1.77; H(l) 1.95 3.42 2.81"}}, "notes": ["Some of the clean face's values are from a cell of another width."], "doubts": ["Some of these results are doubtful; see the notes after them."], "notes_on_the_results": {"doubts": ["In rev-vdW-DF2 1 of 5 starts of H2* didn't stay as they were. The lowest of those became 2 H*, 0.11 eV above the given state, which may be short-lived.", "On PET-MAD 9 of 40 starts of H2* on the clean face broke up, so it may split as it lands. Its state is only the lowest that stayed whole."]}, "run_times": ["a search for a fragment's layers with the learned potential PET-MAD (212 atoms): 4,407 s on 16 vCPUs (AMD EPYC).", "anneals by molecular dynamics, and relaxations with a learned potential, and not DFT (148 atoms): 120 s on one shared H100.", "relaxations with a learned potential, and not DFT (148 atoms): 1 s on one shared H100.", "rev-vdW-DF2 relaxation of a slab in our DFT code, 4 runs (148 atoms): 187 to 431 s each on 16 vCPUs (AMD EPYC).", "rev-vdW-DF2 single point on a slab in our DFT code, with a search for lower electronic states, 3 runs (148 to 150 atoms): 93 to 1,080 s each on 16 vCPUs (AMD EPYC, Intel Xeon).", "a search for a fragment's poses with the learned potential PET-MAD (102 atoms): 235 s on 16 vCPUs (AMD EPYC).", "a search for a step's saddles with the learned potential PET-MAD, 2 runs (102 to 150 atoms): 951 to 2,079 s each on 16 vCPUs (AMD EPYC).", "a search for a fragment's poses among spectators with the learned potential PET-MAD (150 atoms): 848 s on 16 vCPUs (AMD EPYC).", "rev-vdW-DF2 search for a saddle and its ends in our DFT code, with the learned potential PET-MAD choosing the steps (150 atoms): 1,784 s on 16 vCPUs (AMD EPYC).", "r²SCAN+rVV10 single point on a slab in our DFT code, with a search for lower electronic states, 2 runs (148 to 150 atoms): 337 to 1,020 s each on 16 vCPUs (AMD EPYC, Intel Xeon).", "optB88-vdW single point on a slab in our DFT code, with a search for lower electronic states, 2 runs (148 to 150 atoms): 109 to 195 s each on 16 vCPUs (AMD EPYC).", "RPBE single point on a slab in our DFT code, with a search for lower electronic states, 2 runs (148 to 150 atoms): 86 to 107 s each on 16 vCPUs (AMD EPYC).", "rev-vdW-DF2 force constants of an adsorbate by finite differences in our DFT code (150 atoms): 453 s on 16 vCPUs (AMD EPYC)."]}